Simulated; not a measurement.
{"formula": "Ca2MgZn4Ge3", "space_group": "P-4m2", "property": "relaxed structure and formation energy", "method": {"name": "r²SCAN", "program": "dft", "known_error": "On alloys and other crystals with few anions or none in our tests, it missed measured formation enthalpies by 0.05 eV per atom and volumes by 1.5% on average. Its competing phases and elements may have used any of our builds. Put on one zero, their energies agreed within 0.13 meV per atom in nine of ten, but about one magnetic run in fifty ended in another state."}, "notes": ["A learned potential took the relaxation's first steps, and DFT finished it. No distortion of lower symmetry was looked for, except any that an order of spins or orbitals brings, so the crystal may be unstable against one.", "The hull is built from a list of measured and predicted phases of these elements, in the same method. Most of those were relaxed by a learned potential and then loosely by DFT, which in a few left the potential's cell as it was.", "The states at the Fermi level are averaged over about 0.1 eV.", "A label such as Zn1 counts that element's sites, in the structure's order.", "Our list of phases has no other structure of this formula, so none was compared."], "structure": {"cell": {"a": 4.171, "c": 11.083}, "sites": [["Ca", "2g", 0, 0.5, 0.2636], ["Mg", "1a", 0, 0, 0], ["Zn", "1c", 0.5, 0.5, 0.5], ["Zn", "1d", 0, 0, 0.5], ["Zn", "2g", 0, 0.5, 0.8552], ["Ge", "1b", 0.5, 0.5, 0], ["Ge", "2g", 0, 0.5, 0.6352]], "relaxed_in": "r²SCAN", "before_relaxation": {"source": "a calculated one from the Alexandria database", "space_group": "P-4m2", "cell": {"a": 4.21, "c": 11.256}, "sites": [["Ca", "2g", 0, 0.5, 0.2642], ["Mg", "1a", 0, 0, 0], ["Zn", "1c", 0.5, 0.5, 0.5], ["Zn", "1d", 0, 0, 0.5], ["Zn", "2g", 0, 0.5, 0.8551], ["Ge", "1b", 0.5, 0.5, 0], ["Ge", "2g", 0, 0.5, 0.6353]]}}, "values": {"formation_energy_eV_per_atom": -0.391, "energy_above_hull_meV_per_atom": 54, "cohesive_energy_eV_per_atom": 2.73, "band_gap_eV": 0.0, "states_at_fermi_level_per_eV_per_atom": 0.2, "unenhanced_sommerfeld_coefficient_mJ_per_K2_per_mol_of_atoms": 0.47, "density_g_per_cm3": 5.03, "volume_Å3_per_atom": 19.29, "magnetic_order": "none", "dimensions_of_bonding": 3, "is_polar": false, "nearest_neighbours_Å": {"Zn–Ge": 2.44, "Mg–Zn": 2.63, "Ca–Ge": 3.16}, "neighbours": {"Ca": "6 Ge (4 at 3.16 and 2 at 3.59 Å), 8 Zn (4 at 3.23 and 4 at 3.35 Å) and 2 Mg at 3.59 Å [1 more Ge at 4.12 Å]", "Mg": "4 Zn at 2.63 Å, 4 Ge at 2.95 Å and 4 Ca at 3.59 Å [distorted cuboctahedron]", "Zn1 and Zn2": "4 Ge at 2.57 Å, 4 Zn at 2.95 Å and 4 Ca at 3.35 Å", "Zn3": "3 Ge (1 at 2.44 and 2 at 2.63 Å), 2 Mg at 2.63 Å and 4 Ca at 3.23 Å", "Ge1": "4 Zn at 2.63 Å, 4 Mg at 2.95 Å and 4 Ca at 3.59 Å [distorted cuboctahedron]", "Ge2": "5 Zn (1 at 2.44 and 4 at 2.57 Å) and 4 Ca at 3.16 Å"}, "lowest_mixture_of_other_formulas": [{"formula": "Ca2Zn6Ge3", "space_group": "P-62m", "share_of_atoms": 0.55, "formation_energy_eV_per_atom": -0.373, "structure_is_from": "OQMD"}, {"formula": "CaZnGe", "space_group": "P6_3/mmc", "share_of_atoms": 0.3, "formation_energy_eV_per_atom": -0.624, "structure_is_from": "the Materials Project"}, {"formula": "Mg2Ge", "space_group": "Fm-3m", "share_of_atoms": 0.15, "formation_energy_eV_per_atom": -0.351, "structure_is_from": "the Materials Project"}], "energy_above_that_mixture_meV_per_atom": 54}, "notes_on_the_results": {"notes": ["The formation energy is relative to fcc Ca, hcp Mg, hcp Zn and diamond Ge.", "No lower state came from starting with parallel spins.", "Its electrons could fill whole bands, but these overlap the next by at least 1.92 eV."]}, "run_times": {"relaxation_and_ground_state": ["The learned potential PET-MAD, first guess at the structure, which DFT may not use (10 atoms): 11 s on 4 vCPUs (AMD EPYC).", "r²SCAN single point, 5 runs (10 atoms): from 9 s (196 k-points, light settings) to 17 s (196 k-points, spin-polarised, light settings) on 4 vCPUs (AMD EPYC), summing to 67 s.", "r²SCAN relaxation (10 atoms, 196 k-points, 5 steps): 21 s on 4 vCPUs (AMD EPYC).", "r²SCAN single point with band energies (10 atoms, 256 k-points, bands at 115 k-points): 10 s on 16 vCPUs (AMD EPYC).", "Together these used 9.3 vCPU-minutes."]}}